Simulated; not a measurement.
{"formula": "Li2CdSnS4", "space_group": "Pmn2_1", "property": "point defect", "of": {"defect": "Sb on Sn's site"}, "method": {"name": "HSE06 supercell at one k-point, with the atoms held where r²SCAN left them after a search in PBEsol, and corrected for its size", "program": "VASP 6.6.1, with our DFT code for the band gap and the permittivities, and pydefect 0.10.1 for the correction"}, "notes": ["Charges from +1 to −1 were calculated, in a supercell of 48 atoms whose images lie 9.6 Å apart. There, at one mean-value k-point, away from Γ, VASP relaxed ten defect structures with PBEsol, and then, with r²SCAN, the best at each charge that the defect held. A relaxation stops, often at its first step in the second functional, once it is predicted to gain under 4 meV more in the first or 8 meV in the second, and that gain is counted. One that runs out of steps may have up to 50 meV left. The size correction (after Kumagai and Oba) uses a static permittivity of 6.5 to 8.2 by axis.", "Only the nearest neighbours are listed, so longer bonds may be left out.", "The remaining notes are on the crystal's structure and ground state.", "The gap in r²SCAN is typically 20 to 30% too narrow, by our tests."], "caution": "Some of these results are doubtful; see the notes after them.", "values": {"host_band_gap_eV": 3.07, "stable_charges": [1, -1], "further_charges_may_be_stable": true, "transition_levels": [{"charges": "+1/-1", "above_valence_band_eV": 2.17, "below_conduction_band_eV": 0.89}]}, "structure": {"cell": {"a": 8, "b": 6.988, "c": 6.536}, "sites": [["Li", "4b", 0.2482, 0.1684, 0], ["Cd", "2a", 0, 0.3419, 0.5], ["Sn", "2a", 0, 0.6698, 0.9977], ["S", "2a", 0, 0.3424, 0.1089], ["S", "2a", 0, 0.6847, 0.63], ["S", "4b", 0.2408, 0.8375, 0.1257]], "relaxed_in": "r²SCAN", "starting_structure": "a measured one from the Crystallography Open Database"}, "ground_state": {"method": "r²SCAN", "program": "our DFT code", "energy_above_hull_meV_per_atom": 0, "magnetic_order": "none"}, "notes_on_the_results": {"notes": ["VASP then ran HSE06 on three of the defect's structures and on the perfect cell, with the atoms held. Those are the states that were stable in r²SCAN or might become so, and the hybrid hasn't tested any other charge. The valence-band top is the perfect cell's highest level, moved by r²SCAN's step from its k-point to the true top, and the gap of 3.1 eV is HSE06's by our DFT code. These values leave out spin–orbit coupling, which narrows the ground state's gap by 0.02 eV.", "As the Fermi level rises through the gap, the defect's charge goes from +1 to −1. (+1/−1) lies 2.17 eV above the valence-band top and 0.89 eV below the conduction-band bottom. It takes more than one electron at once, but there the charge 0 lies 0.02 eV higher, so near that a negative U isn't shown.", "Counting from the valence-band top, the study from r²SCAN's energies, in the same gap, has (+1/0) at 2.00 eV; (0/−1) at 2.13 eV.", "At a charge of +1, it has 4 S at 2.36 Å, where Sn had 4 S at 2.40 Å. At a charge of −1, it has 3 S at 2.46 Å, where Sn had 4 S at 2.40 Å (of which 1 S is now 3.26 Å away), and one S atom has moved 1.1 Å away from the defect's site.", "HSE06 often makes so wide a gap too narrow, by a few tenths of an eV or, in the widest, by over 2 eV, so levels may lie further from one edge or both than is given, and one just inside the true gap may be missed."], "on_the_method": {"known_error": "Twenty donors' levels were 0.13 eV from measured ones on average, but the eight deeper than 0.1 eV were 0.3 off and the worst 1.2."}}, "run_times": {"this_property": ["Our DFT code, r²SCAN single point (16 atoms, 36 k-points): 12 s on 4 vCPUs (Intel Xeon 6975P-C).", "Our DFT code, HSE06 single point (16 atoms, 36 k-points): 82 s on 16 vCPUs (AMD EPYC).", "Our DFT code, r²SCAN single point with band energies (16 atoms, 54 k-points, bands at 4 k-points): 20 s on 4 vCPUs (AMD EPYC).", "Our DFT code, r²SCAN DFPT Γ-point phonons, permittivity and Born charges with their ground state (16 atoms, 48 k-points, further k-points of its own for the field's response): 93 s on 16 vCPUs (Intel Xeon).", "pydefect, finite-size charge corrections, 11 runs: 2 s each on 4 vCPUs (Intel Xeon), summing to 22 s.", "Its runs, timed or not, include those on the perfect crystal, and the semilocal search for the defect's structures."]}}